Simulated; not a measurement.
{"formula": "Na4NiPd3O8", "space_group": "C2/m", "property": "refractive index and optical absorption", "method": {"name": "r²SCAN+U by independent particles, moved to HSE06's gap, without excitons, local fields, phonons or spin–orbit coupling", "program": "dft", "known_error": "We have no test on magnets, and in our tests on 54 other crystals with direct gaps over 1.2 eV, it missed the refractive index measured below the gap by 3% on average."}, "notes": ["HSE06 can hold up moments and open a false gap in a compound that is really a metal, as many with one d electron or a mixed valence are.", "The onsets share the error of HSE06's gap. In our tests on 44 magnetic insulators of 3d metals, HSE06 missed the measured gap, mostly an edge of absorption, by 0.7 eV on average, and was usually too wide.", "The remaining notes are on the crystal's structure and ground state.", "In our tests on oxides of divalent Mn or Ni, the gap in r²SCAN with a U was mostly too narrow, by up to 1.8 eV.", "r²SCAN+U can choose the wrong magnetic order, or give one to a crystal that really has none."], "caution": "Some of these results are doubtful; see the notes after them.", "structure": {"cell": {"a": 11.444, "b": 6.04, "c": 6.17, "beta": 122.58}, "sites": [["Na", "2a", 0, 0, 0], ["Na", "2b", 0, 0.5, 0], ["Na", "4f", 0.25, 0.25, 0.5], ["Ni", "2c", 0, 0, 0.5], ["Pd", "2d", 0, 0.5, 0.5], ["Pd", "4e", 0.25, 0.25, 0], ["O", "4i", 0.2239, 0, 0.1871], ["O", "4i", 0.2411, 0, 0.7701], ["O", "8j", 0.0381, 0.255, 0.7524]], "relaxed_in": "r²SCAN+U (U = 2.4 eV on Ni)", "starting_structure": "a calculated one from the Alexandria database"}, "values": {"refractive_index_at_long_wavelengths": 2.48, "electronic_permittivity": 6.13, "refractive_index_at_589_nm": 2.67, "refractive_index_at_589_nm_by_polarisation": {"at 21° from a": 2.21, "along b": 2.66, "at 53° from c": 3.09}, "birefringence_at_long_wavelengths": 0.532, "birefringence_at_589_nm": 0.871, "abbe_number": null, "onset_of_direct_absorption_at_1_per_μm_eV": 1.83, "onset_above_band_gap_eV": 0.54, "onset_of_direct_absorption_at_10_per_μm_eV": 2.63, "direct_absorption_at_589_nm_per_μm": 6.8, "efficiency_of_an_ideal_solar_cell_0.5_μm_thick_by_direct_absorption_percent": 16.9}, "ground_state": {"method": "r²SCAN+U", "program": "dft", "energy_above_hull_meV_per_atom": 51, "magnetic_order": "antiferromagnetic"}, "notes_on_the_results": {"notes": ["Every transition is moved up by 1.11 eV, which makes the least direct gap 1.61 eV, as in HSE06. The band gap in HSE06 is 1.29 eV, and without phonons nothing is absorbed between the two. The calculated cell, of 32 atoms, is nearly 4 copies of a smaller one, whose bands it folds together, so the least direct gap here may be an indirect gap of that smaller cell.", "The transition across r²SCAN+U's least direct gap is forbidden or nearly so: its Kane energy 2|p|²/m is under 0.01 eV. No transition at that point up to 3.0 eV higher has a mean Kane energy of 1 eV.", "The polarisations' onsets lie close together: their spread, from where one reaches 1 per μm to where all do, is 0.06 eV.", "Up to 9 eV, the mean ε₂, smoothed by 0.1 eV, has peaks of 1.5 at 2.0 eV, 6.6 at 3.1 eV and 7.6 at 5.4 eV.", "Light of 589 nm lies above the direct gap, so the index there is the real part of a complex one, which we haven't tested and which can change fast with the wavelength. The mean index doesn't rise from 656 nm to 486, where it is 2.92 and 2.89, so it has no Abbe number.", "Sunlight (AM1.5G) offers 36.1 mA/cm² above the band gap of 1.29 eV, of which a film 500 nm thick on a mirror, with no reflection at its front, absorbs 18.8 by direct transitions. With only the radiative loss of a perfect absorber with that gap, a film's efficiency would be 16.9%. That is as uncertain as the absorption near the edge.", "The shift exceeds the gap that it corrects, so the strength of the absorption near the edge is uncertain. Where that absorption is strong, the index is uncertain too, even at long wavelengths. In a magnet one shift for all transitions is crude, and those within an ion's own shell, which colour many such crystals, are missing."]}, "run_times": {"this_property": ["HSE06 single point with band energies (32 atoms, 24 k-points, bands at 5 k-points, spin-polarised): 2.9 min on 16 vCPUs (Intel Xeon).", "r²SCAN+U single point with independent-particle optics (32 atoms, 108 k-points, 280 bands, k·p interpolation between the k-points, spin-polarised): 7.0 min on 16 vCPUs (Intel Xeon).", "r²SCAN+U single point with independent-particle optics (32 atoms, 108 k-points, 1 k-point for the optics, 80 empty bands, spin-polarised): 1.9 min on 16 vCPUs (Intel Xeon).", "Together these used 3.2 vCPU-hours."]}}